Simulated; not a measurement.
{"formula": "Au2GeBi2", "space_group": "P-1", "property": "relaxed structure and formation energy", "method": {"name": "r²SCAN", "program": "our DFT code", "known_error": "On compounds other than oxides and halides in our tests, it missed measured formation enthalpies by 0.06 eV per atom and volumes by 1.6% on average. Its competing phases and elements may have used any of our builds. Put on one zero, their energies agreed within 0.13 meV per atom in nine of ten, but about one magnetic run in fifty ended in another state."}, "notes": ["The values with spin–orbit coupling rest on a further run, with no atom moved. All the others leave it out. In our tests on six compounds, our DFT code and VASP differed by 0.01 eV per atom on average in the coupling's effect on the formation energy.", "The hull is built from a list of measured and predicted phases of these elements, in the same method. Most of those were relaxed by a learned potential and then loosely by DFT, which in a few left the potential's cell as it was.", "In our tests the cohesive energies of 22 transition metals missed by 0.4 eV per atom on average, and a compound carries its elements' errors in proportion.", "Without spin–orbit coupling, which lowers free atoms of Tl, Pb, Bi and Po, the cohesive energy is too high.", "The states at the Fermi level are averaged over about 0.1 eV.", "A label such as Au1 counts that element's sites, in the structure's order.", "The formation energy is relative to fcc Au, diamond Ge and rhombohedral Bi.", "Our list of phases has no other structure of this formula, so none was compared."], "structure": {"cell": {"a": 4.241, "b": 6.841, "c": 9.344, "alpha": 80.66, "beta": 73.48, "gamma": 71.18}, "sites": [["Au", "2i", 0.1624, 0.2733, 0.0283], ["Au", "2i", 0.2486, 0.1087, 0.6207], ["Ge", "2i", 0.2927, 0.9453, 0.8811], ["Bi", "2i", 0.2165, 0.6974, 0.5762], ["Bi", "2i", 0.278, 0.5762, 0.1986]], "relaxed_in": "r²SCAN", "before_relaxation": {"source": "a calculated one from the Alexandria database", "space_group": "P-1", "cell": {"a": 4.366, "b": 6.468, "c": 9.293, "alpha": 84.47, "beta": 77.17, "gamma": 72.93}, "sites": [["Au", "2i", 0.1182, 0.2799, 0.0647], ["Au", "2i", 0.2842, 0.1472, 0.6081], ["Ge", "2i", 0.3079, 0.9558, 0.8709], ["Bi", "2i", 0.1878, 0.6847, 0.5966], ["Bi", "2i", 0.3265, 0.6135, 0.1889]]}}, "values": {"formation_energy_eV_per_atom": 0.091, "energy_above_hull_meV_per_atom": 101, "cohesive_energy_eV_per_atom": 2.97, "band_gap_eV": 0.0, "states_at_fermi_level_per_eV_per_atom": 0.39, "unenhanced_sommerfeld_coefficient_mJ_per_K2_per_mol_of_atoms": 0.92, "density_g_per_cm3": 11.98, "volume_Å3_per_atom": 24.52, "magnetic_order": "none", "formation_energy_with_spin_orbit_eV_per_atom": 0.102, "band_gap_with_spin_orbit_eV": 0.0, "states_at_fermi_level_with_spin_orbit_per_eV_per_atom": 0.43, "dimensions_of_bonding": 3, "is_polar": false, "nearest_neighbours_Å": {"Au–Ge": 2.54, "Au–Bi": 2.9}, "neighbours": {"Au1": "3 Ge (1 at 2.60, 1 at 2.65 and 1 at 2.68 Å), 1 Au at 2.99 Å and 5 Bi (3 at 3.03 to 3.06 and 2 at 3.60 to 3.68 Å)", "Au2": "1 Ge at 2.54 Å, 1 Au at 2.85 Å and 4 Bi at 2.90 to 3.01 Å", "Ge": "4 Au at 2.54 to 2.68 Å and 1 Ge at 2.80 Å", "Bi1": "4 Au (3 at 2.94 to 3.01 and 1 at 3.60 Å) and 3 Bi (1 at 3.20, 1 at 3.33 and 1 at 3.35 Å)", "Bi2": "4 Au at 2.90 to 3.06 Å and 2 Bi at 3.33 and 3.35 Å"}, "shortest_distances_of_other_pairs_Å": {"Ge–Bi": 3.5}, "lowest_mixture_of_other_formulas": [{"formula": "AuBi", "space_group": "P6_3/mmc", "share_of_atoms": 0.8, "formation_energy_eV_per_atom": -0.012, "structure_is_from": "Alexandria"}, {"formula": "Ge", "share_of_atoms": 0.2}], "energy_above_that_mixture_meV_per_atom": 101}, "notes_on_the_results": {"notes": ["DFT reaches this structure both by itself and after a learned potential has taken the relaxation's first steps. No distortion of lower symmetry was looked for, except any that an order of spins or orbitals brings, so the crystal may be unstable against one.", "No lower state came from starting with parallel spins."]}, "run_times": {"relaxation_and_ground_state": ["The learned potential PET-MAD, first guess at the structure, which DFT may not use (10 atoms): 17 s on 4 vCPUs (AMD EPYC).", "Our DFT code, r²SCAN single point, 2 runs (10 atoms, spin-polarised): 28 s (40 k-points) and 42 s (48 k-points) on 4 vCPUs (Intel Xeon).", "Our DFT code, r²SCAN single point, 8 runs (10 atoms): from 6 s (162 k-points, light settings) to 52 s (420 k-points) on 16 vCPUs, summing to 2.5 min.", "Our DFT code, r²SCAN relaxation, 5 runs (10 atoms): from 13 s (72 k-points, 5 steps) to 2.8 min (432 k-points, 9 steps) on 16 vCPUs, summing to 5.6 min.", "Our DFT code, r²SCAN single point with band energies (10 atoms, 180 k-points, bands at 514 k-points): 36 s on 16 vCPUs (Intel Xeon).", "Our DFT code, r²SCAN single point with density of states (10 atoms, 96 k-points, 768-point k-mesh for the density of states): 25 s on 16 vCPUs (Intel Xeon).", "Our DFT code, r²SCAN+SOC single point with density of states (10 atoms, 96 k-points, 768-point k-mesh for the density of states): 2.1 min on 16 vCPUs (Intel Xeon).", "Together these used 3.1 vCPU-hours."]}}